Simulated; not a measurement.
{"formula": "Gd5O4(TeO3)2Br3", "space_group": "C2/m", "property": "relaxed structure and formation energy", "method": {"name": "r²SCAN", "program": "dft", "known_error": "On oxides and halides in our tests, it missed measured formation enthalpies by 0.07 eV per atom and volumes by 1% on average. Its competing phases and elements may have used any of our builds. Put on one zero, their energies agreed within 0.13 meV per atom in nine of ten, but about one magnetic run in fifty ended in another state."}, "notes": ["A learned potential took the relaxation's first steps, and DFT finished it. No distortion of lower symmetry was looked for, except any that an order of spins or orbitals brings, so the crystal may be unstable against one.", "The values with spin–orbit coupling rest on a further run, with no atom moved and the spins started along c. All the others leave it out.", "The hull is built from a list of measured and predicted phases of these elements, in the same method. Most of those were relaxed by a learned potential and then loosely by DFT, which in a few left the potential's cell as it was.", "A label such as Gd1 counts that element's sites, in the structure's order.", "Our list of phases has no other structure of this formula, so none was compared.", "Its gap is called direct or indirect in the zone of the magnetic cell, which is twice as large as the crystal's primitive cell and folds its bands.", "The gap in r²SCAN is typically 20 to 30% too narrow, by our tests.", "r²SCAN can choose the wrong magnetic order, or give one to a crystal that really has none."], "caution": "Some of these results are doubtful; see the notes after them.", "values": {"formation_energy_eV_per_atom": -2.766, "energy_above_hull_meV_per_atom": 0, "cohesive_energy_eV_per_atom": 5.62, "band_gap_eV": 3.79, "gap_is_direct": false, "least_direct_gap_eV": 3.87, "density_g_per_cm3": 6.65, "volume_Å3_per_atom": 17.98, "magnetic_order": "antiferromagnetic", "kind_of_order_is_decided_in_this_method": false, "net_moment_μB_per_formula_unit": 0.0, "formation_energy_with_spin_orbit_eV_per_atom": -2.759, "band_gap_with_spin_orbit_eV": 3.72, "dimensions_of_bonding": 3, "is_polar": false, "nearest_neighbours_Å": {"Te–O": 1.84, "Gd–O": 2.19, "Gd–Br": 3.07}, "neighbours": {"Gd1": "8 O (4 at 2.36 and 4 at 2.52 Å) [GdO₈ cube]", "Gd2": "6 O (2 at 2.26, 2 at 2.34 and 2 at 2.64 Å) and 1 Br at 3.07 Å [2 more O at 3.27 Å]", "Gd3": "5 O (1 at 2.19, 2 at 2.26 and 2 at 2.38 Å) and 3 Br (1 at 3.22 and 2 at 3.25 Å) [GdO₅Br₃ square antiprism]", "Te": "3 O (1 at 1.84 and 2 at 1.91 Å) and 1 Br at 3.23 Å [TeO₃ trigonal pyramid]", "Br1": "2 Gd at 3.22 Å (180° apart)", "Br2": "3 Gd (1 at 3.07 and 2 at 3.25 Å) and 1 Te at 3.23 Å", "O1": "1 Te at 1.84 Å and 1 Gd at 2.19 Å", "O2": "1 Te at 1.91 Å and 3 Gd (1 at 2.38, 1 at 2.52 and 1 at 2.64 Å)", "O3": "4 Gd (2 at 2.26, 1 at 2.34 and 1 at 2.36 Å)"}, "shortest_distances_of_other_pairs_Å": {"Gd–Gd": 3.57}, "lowest_mixture_of_other_formulas": [{"formula": "Gd(TeO3)Br", "space_group": "Pnma", "share_of_atoms": 0.45, "formation_energy_eV_per_atom": -2.198, "structure_is_by_analogy": true}, {"formula": "Gd6TeO12", "space_group": "R-3", "share_of_atoms": 0.317, "formation_energy_eV_per_atom": -3.289, "structure_is_by_analogy": true}, {"formula": "GdOBr", "space_group": "P4/nmm", "share_of_atoms": 0.225, "formation_energy_eV_per_atom": -3.176, "structure_is_from": "the Materials Project"}, {"formula": "Te", "share_of_atoms": 0.008}], "energy_above_that_mixture_meV_per_atom": -21}, "structure": {"cell": {"a": 12.487, "b": 5.581, "c": 10.329, "beta": 92.01}, "sites": [["Gd", "2a", 0, 0, 0], ["Gd", "4i", 0.293, 0, 0.0988], ["Gd", "4i", 0.3942, 0, 0.7804], ["Te", "4i", 0.0797, 0, 0.6823], ["Br", "2d", 0, 0.5, 0.5], ["Br", "4i", 0.1782, 0, 0.3574], ["O", "4i", 0.2212, 0, 0.7371], ["O", "8j", 0.0462, 0.2437, 0.8038], ["O", "8j", 0.1468, 0.2521, 0.0554]], "relaxed_in": "r²SCAN", "before_relaxation": {"source": "a guess, made by putting other elements into another crystal's structure, and relaxing or resizing it with learned potentials", "space_group": "C2/m", "cell": {"a": 12.474, "b": 5.589, "c": 10.428, "beta": 90.9}, "sites": [["Gd", "2a", 0, 0, 0], ["Gd", "4i", 0.291, 0, 0.0985], ["Gd", "4i", 0.3986, 0, 0.7829], ["Te", "4i", 0.0861, 0, 0.6849], ["Br", "2d", 0, 0.5, 0.5], ["Br", "4i", 0.1718, 0, 0.3541], ["O", "4i", 0.2255, 0, 0.7447], ["O", "8j", 0.049, 0.2428, 0.8045], ["O", "8j", 0.1455, 0.2525, 0.0541]]}}, "notes_on_the_results": {"notes": ["Through its 8 O, Gd1 shares edges with 10 Gd and 2 Te. Through its 1 Br and 6 O, Gd2 shares edges with 9 Gd, and corners with 3 Te. Through its 3 Br and 5 O, Gd3 shares edges with 6 Gd and 2 Te, and corners with 3 Gd and 1 Te. Through its 1 Br and 3 O, Te shares edges with 3 Gd, and corners with 4 Gd.", "The formation energy is relative to ferromagnetic hcp Gd, trigonal Te, solid Br₂ and O₂ molecules.", "The relaxed crystal is itself among the listed phases, one built by analogy with a form of Nd₅Te₂Cl₃O₁₀.", "The magnetic order is undecided, since the lowest states are too close to rank with confidence."]}, "run_times": {"relaxation_and_ground_state": ["The learned potential PET-OMat, first guess at the structure, which DFT may not use (20 atoms): 12 s on 4 vCPUs (AMD EPYC).", "r²SCAN single point, 12 runs (20 atoms, spin-polarised): from 23 s to 43 s (both of those: 30 k-points, light settings) on 4 vCPUs (Intel Xeon), summing to 7.3 min.", "r²SCAN single point, 26 runs (spin-polarised): from 9 s (40 atoms, 15 k-points, light settings) to 52 s (20 atoms, 120 k-points) on 16 vCPUs (Intel Xeon), summing to 7.9 min.", "r²SCAN relaxation (20 atoms, 30 k-points, spin-polarised, 7 steps): 39 s on 16 vCPUs (Intel Xeon).", "r²SCAN single point with band energies, 4 runs (40 atoms, spin-polarised): from 21 s (15 k-points, bands at 10 k-points) to 89 s (60 k-points, bands at 30 k-points) on 16 vCPUs, summing to 4.2 min.", "r²SCAN+SOC single point with band energies (40 atoms, 15 k-points, bands at 10 k-points): 2.4 min on 16 vCPUs (Intel Xeon).", "Together these used 4.5 vCPU-hours."]}}